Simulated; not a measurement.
{"formula": "CePtIn4", "space_group": "Cmcm", "property": "magnetic moments under pressure", "method": {"name": "r²SCAN, from cells of slightly less and more volume with the shape and atoms relaxed, at 0 K", "program": "dft", "known_error": "In our tests of r²SCAN on three strongly magnetic metals, the net moment's fall with pressure was within 12% of the measured one in two of them, but three times too small in YFe₂, and in 29 crystals whose d ln m/d ln V was 1 or more, another meta-GGA found no magnetic order in half, and typically differed by a factor of two in the rest."}, "notes": ["The values leave out spin–orbit coupling.", "The remaining notes are on the crystal's structure and ground state.", "r²SCAN leaves the 4f electron of trivalent Ce at the Fermi level, which can make an insulator a metal. A partly filled 4f shell has several states in r²SCAN, and a calculation can end in one that is up to 0.1 eV per atom above the lowest.", "r²SCAN can give a metal moments that are too large, or that the real one lacks, and can choose the wrong order."], "caution": "Some of these results are doubtful; see the notes after them.", "structure": {"cell": {"a": 4.557, "b": 16.957, "c": 7.397}, "sites": [["Ce", "4c", 0, 0.3794, 0.25], ["Pt", "4c", 0, 0.7243, 0.25], ["In", "4a", 0, 0, 0], ["In", "4c", 0, 0.5674, 0.25], ["In", "8f", 0, 0.1834, 0.0479]], "relaxed_in": "r²SCAN", "starting_structure": "a calculated one from the Open Quantum Materials Database"}, "values": {"log_moment_slope_with_log_volume": 0.41, "hydrostatic_bulk_modulus_GPa": 76.4}, "ground_state": {"method": "r²SCAN", "program": "dft", "energy_above_hull_meV_per_atom": 2, "magnetic_order": "antiferromagnetic"}, "notes_on_the_results": {"notes": ["With 2% less and more volume (steps of 0.02 in ln V), and the shape and atoms relaxed, in the same magnetic order, the pressure changes by +1.61 and −1.45 GPa, which is a bulk modulus of 76.4 GPa. Each 1% of volume changes a by 0.28%, b by 0.31% and c by 0.40%.", "The integral of the spin density's size, which is 0.20 μB per atom, changes by −0.82% when squeezed and by +0.84% when stretched, so d ln m/d ln V is 0.41.", "Its elastic constants didn't settle whether the structure is mechanically stable, and these results are for it with its symmetry kept."]}, "run_times": {"this_property": ["r²SCAN relaxation in a fixed cell, with its SCF unconverged, 11 runs (24 atoms, 180 k-points, spin-polarised): 8.2 to 34 min each on 16 vCPUs, summing to 3.1 h.", "r²SCAN relaxation in a fixed cell, 11 runs (24 atoms, 180 k-points, spin-polarised): from 42 min to 2.1 h (both of those: 5 steps) on 32 vCPUs, summing to 17 h.", "Together these used 579 vCPU-hours."]}}